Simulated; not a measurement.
{"formula": "PbBPO5", "space_group": "P3_121", "property": "Pockels effect", "method": {"name": "r²SCAN perturbation theory for χ⁽²⁾, the Raman tensors, the Born charges and the vibrations at Γ, in a clamped cell at 0 K and at low optical frequency", "program": "The DFT code, with our own scripts for combining those by Veithen, Gonze and Ghosez's formula", "known_error": "In our tests of χ⁽²⁾, from which the electrons' part follows, on 17 crystals with gaps over 1.5 eV in r²SCAN, a main entry was typically 15% from the one measured with infrared light and at worst 3 times it, in NaNO₂, and small entries were far rougher."}, "notes": ["The electrons' response keeps r²SCAN's own gap, which is about 5.2 eV on its k-mesh, though a mesh can miss the band edges. The electrons' part of r doesn't rest on the vibrations, and is given for its own best directions.", "The values leave out spin–orbit coupling.", "The remaining notes are on the crystal's structure and ground state.", "The gap in r²SCAN is typically 20 to 30% too narrow, by our tests.", "With spin–orbit coupling a gap in r²SCAN is usually too narrow, so it needn't be nearer the real one than the gap without."], "caution": "Some of these results are doubtful; see the notes after them.", "values": {"largest_r_pm_per_V": null, "largest_n3r_pm_per_V": null, "largest_n3r_over_the_permittivity_along_the_field_pm_per_V": null, "largest_electrons_part_pm_per_V": 0.03, "refractive_indices_for_light_polarised": {"across c": 1.841, "along c": 1.878}}, "structure": {"cell": {"a": 6.929, "c": 6.875}, "sites": [["Pb", "3a", 0.3897, 0, "1/3"], ["B", "3a", 0.902, 0, "1/3"], ["P", "3b", 0.4009, 0, "5/6"], ["O", "3b", 0.9564, 0, "5/6"], ["O", "6c", 0.1381, 0.5824, 0.3102], ["O", "6c", 0.1473, 0.3328, 0.0396]], "relaxed_in": "r²SCAN", "starting_structure": "a calculated one from the Materials Project"}, "ground_state": {"method": "r²SCAN", "program": "dft", "energy_above_hull_meV_per_atom": 0, "magnetic_order": "none"}, "notes_on_the_results": {"notes": ["No r is given. A vibration at Γ is imaginary, at 33i cm⁻¹, so in r²SCAN the crystal would distort, unless zero-point motion or heat holds it. The ions' response is given only at a minimum. That vibration's kinetic energy is 82% O and 14% Pb. Moving the atoms along the vibration at 33i cm⁻¹ would lower the space group to P3_1."]}, "run_times": {"this_property": ["r²SCAN DFPT Raman tensors and χ⁽²⁾ with their ground state (24 atoms, 3×3×3 k-mesh, further k-points of its own for the field's response): 55 s on 16 vCPUs (Intel Xeon).", "r²SCAN DFPT Γ-point phonons, permittivity and Born charges with their ground state (24 atoms, 48 k-points, further k-points of its own for the field's response): 48 s on 16 vCPUs (AMD EPYC).", "Together these used 27 vCPU-minutes."]}}